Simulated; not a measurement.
{"formula": "Y3MgC", "space_group": "Pm-3m", "property": "plasma frequency and Fermi velocity", "method": {"name": "r²SCAN", "program": "The DFT code and BoltzTraP2 26.3.1", "known_error": "In our tests on 28 metals, its plasma frequencies missed the measured ones by 13% in the median and were mostly too high, most of all in the magnets Fe and FeSn, at 1.7 and 2.6 times the measured."}, "notes": ["BoltzTraP2 interpolated the bands from 408 irreducible k-points. The sums over the Fermi surface are at 300 K, without spin–orbit coupling. The plasma frequency is Drude's, unscreened. All electrons are taken to have one mean free path λ, which isn't calculated. Correlations that make electrons heavier are left out.", "These are the figures of the magnetic order that is given, and can change much with that order.", "The remaining notes are on the crystal's structure and ground state.", "r²SCAN can give a metal moments that are too large, or that the real one lacks, and can choose the wrong order."], "values": {"plasma_frequency_eV": 2.06, "rms_fermi_velocity_1e5_m_per_s": 3.27, "resistivity_times_mean_free_path_1e-16_ohm_m2": 38.9, "spin_polarisation_of_current_percent": -73}, "structure": {"cell": {"a": 4.99}, "sites": [["Y", "3c", 0, 0.5, 0.5], ["Mg", "1a", 0, 0, 0], ["C", "1b", 0.5, 0.5, 0.5]], "relaxed_in": "r²SCAN", "starting_structure": "a calculated one, made by putting other elements into a structure from the Materials Project or the Crystallography Open Database and relaxing it with the learned potential PET-OMat"}, "ground_state": {"method": "r²SCAN", "program": "dft", "energy_above_hull_meV_per_atom": 0, "magnetic_order": "ferromagnetic"}, "notes_on_the_results": {"notes": ["The mean plasma frequency is 0.76 eV for the majority spin and 1.92 eV for the minority spin, which add in squares. In these sums the two spins have 0.09 and 0.29 states per eV and atom, with root-mean-square velocities of 2.54 and 3.45 × 10⁵ m/s. With one relaxation time, the current's spin polarisation is 73%, in favour of the minority spin."]}, "run_times": {"this_property": ["r²SCAN single point with band energies, 2 runs (5 atoms, 686 k-points, spin-polarised): 13 s (bands at 40 k-points) and 16 s (bands at 84 k-points) on 4 vCPUs (AMD EPYC).", "r²SCAN single point with band energies, 5 runs (5 atoms, 686 k-points, spin-polarised): from 8 s (bands at 168 k-points) to 11 s (bands at 408 k-points) on 16 vCPUs (AMD EPYC), summing to 48 s.", "BoltzTraP2, band interpolation and Boltzmann transport, 4 runs (5 atoms, 11 bands): from 4 s (40 irreducible k-points) to 6 s (408 irreducible k-points) on 4 vCPUs (AMD EPYC), summing to 20 s.", "Together these used 16 vCPU-minutes."]}}